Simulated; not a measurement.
{"formula": "KGa(SeO3)2", "space_group": "Pnma", "property": "lattice thermal conductivity", "of": {"temperature_K": 600}, "method": {"name": "the phonons' Boltzmann equation with three-phonon, four-phonon and isotope scattering, and wave-like tunnelling between branches, on forces from r²SCAN", "program": "The DFT code, phono3py 4.13 and FourPhonon 1.3, with our own scripts for the force constants", "known_error": "In our test of r²SCAN near 300 K on 7 crystals with such strongly damped phonons, it was typically a factor of 1.4 from the measured value, and mostly too low."}, "notes": ["The conductivity is a mean over directions, for the perfect lattice as it is at 0 K, whether or not that survives to this temperature.", "The force constants were fitted to the forces in 36 randomly displaced supercells, with Born charges found by perturbation theory with r²SCAN.", "The strongest bonds set the cubic forces' share, which says little of a loosely held atom.", "The carriers' medians are weighted by the heat that each mode carries, and that of the free path needn't be the product of the other two. These medians follow whichever modes still carry the heat, so more scattering can raise them.", "The carriers' speed along a direction is only its part that way, and the figures that name no direction are of the mean.", "Branches are counted from the lowest at each wavevector.", "The phonons' mesh has 105 wavevectors, and a listed mode's share of the heat is that of all its equivalent wavevectors together. The modes nearest Γ also stand for the longer waves that the mesh misses, so their shares, and those of the lowest frequencies, depend on the mesh. The four-phonon rates are sampled at random, so the lifetime and share of a mode that is scattered mostly that way can be far off.", "Tunnelling between branches is in the conductivity, and is left out of the shares of the heat and of the medians.", "An element's sites are numbered in the order in which the structure lists them.", "Wavevectors q are in the reciprocal axes of the conventional cell.", "The remaining notes are on the crystal's structure and ground state.", "The gap in r²SCAN is typically 20 to 30% too narrow, by our tests."], "caution": "Some of these results are doubtful; see the notes after them.", "values": {"conductivity_W_per_m_K": 1.3, "conductivity_by_axis_W_per_m_K": {"a": 1.0, "b": 2.0, "c": 0.77}, "isotopically_pure_conductivity_W_per_m_K": 1.3, "conductivity_in_100_nm_grains_W_per_m_K": 1.2, "conductivity_by_axis_within_one_100_nm_grain_W_per_m_K": {"a": 0.97, "b": 1.9, "c": 0.73}, "frequency_below_which_heat_is_carried_in_100_nm_grains_cm-1": {"50%": 61, "90%": 200}, "percent_of_heat_by_the_lowest_three_branches_in_100_nm_grains": 47, "lattice_thermal_diffusivity_mm2_per_s": 0.48, "isochoric_heat_capacity_MJ_per_m3_K": 2.6, "heat_carriers": {"median_free_path_nm": 5.7, "median_speed_km_per_s": 2.4, "median_lifetime_ps": 2.1, "percent_of_heat_capacity_that_carries_half_the_heat": 0.88}, "heat_carriers_along_the_best_direction": {"median_speed_km_per_s": 2.1, "median_lifetime_ps": 1.7, "percent_of_heat_capacity_that_carries_half_the_heat": 0.91}, "heat_carriers_along_the_worst_direction": {"median_speed_km_per_s": 1.6, "median_lifetime_ps": 3.7, "percent_of_heat_capacity_that_carries_half_the_heat": 0.15}, "frequency_below_which_heat_is_carried_cm-1": {"50%": 59, "90%": 188}, "percent_of_heat_by_frequency_cm-1": {"0 to 50": 38, "50 to 100": 41, "100 to 150": 8, "150 to 200": 4, "200 to 250": 3, "250 to 300": 1, "300 to 350": 1, "over 350": 5}, "percent_of_heat_by_branch": {"1": 21, "2": 16, "3": 12, "4": 6, "5": 9, "6": 4, "7 to 120": 31}, "modes_that_carry_the_most_heat": [{"branch": 3, "at": "q = (0, 0, 1/5)", "equivalent_wavevectors": 2, "frequency_cm-1": 31, "speed_km_per_s": 3.0, "lifetime_ps": 9.9, "percent_of_heat": 3.9}, {"branch": 1, "at": "q = (1/3, 1/7, 1/5)", "equivalent_wavevectors": 8, "frequency_cm-1": 32, "speed_km_per_s": 2.5, "lifetime_ps": 4.5, "percent_of_heat": 3.4}, {"branch": 1, "at": "q = (1/3, 1/7, 0)", "equivalent_wavevectors": 4, "frequency_cm-1": 32, "speed_km_per_s": 2.9, "lifetime_ps": 5.7, "percent_of_heat": 3.3}, {"branch": 5, "at": "q = (1/3, 1/7, 0)", "equivalent_wavevectors": 4, "frequency_cm-1": 65, "speed_km_per_s": 4.4, "lifetime_ps": 2.3, "percent_of_heat": 3.0}, {"branch": 1, "at": "q = (0, 1/7, 0)", "equivalent_wavevectors": 2, "frequency_cm-1": 24, "speed_km_per_s": 3.0, "lifetime_ps": 8.1, "percent_of_heat": 3.0}, {"branch": 5, "at": "q = (1/3, 1/7, 1/5)", "equivalent_wavevectors": 8, "frequency_cm-1": 69, "speed_km_per_s": 3.9, "lifetime_ps": 1.6, "percent_of_heat": 2.9}, {"branch": 2, "at": "q = (1/3, 1/7, 0)", "equivalent_wavevectors": 4, "frequency_cm-1": 34, "speed_km_per_s": 2.9, "lifetime_ps": 4.2, "percent_of_heat": 2.4}, {"branch": 2, "at": "q = (0, 1/7, 0)", "equivalent_wavevectors": 2, "frequency_cm-1": 26, "speed_km_per_s": 2.9, "lifetime_ps": 6.6, "percent_of_heat": 2.2}], "heat_capacity_weighted_anharmonic_linewidth_percent_of_frequency": 8.0, "that_linewidth_without_four_phonon_scattering_percent": 5.2, "cubic_forces_at_classical_thermal_displacements_percent_of_harmonic": 22, "four_phonon_percent_of_heat_carrying_phonons_scattering": 30, "tunnelling_percent_of_conductivity": 48}, "structure": {"cell": {"a": 14.98, "b": 5.343, "c": 7.339}, "sites": [["K", "4c", 0.1111, 0.25, 0.0708], ["Ga", "4c", 0.3722, 0.25, 0.1909], ["Se", "4c", 0.0231, 0.25, 0.6155], ["Se", "4c", 0.2253, 0.25, 0.494], ["O", "4c", 0.3371, 0.25, 0.4488], ["O", "4c", 0.4113, 0.25, 0.93], ["O", "8d", 0.0333, 0.003, 0.7608], ["O", "8d", 0.2208, 0.005, 0.6432]], "relaxed_in": "r²SCAN", "starting_structure": "a measured one from the Crystallography Open Database"}, "ground_state": {"method": "r²SCAN", "program": "dft", "energy_above_hull_meV_per_atom": 0, "magnetic_order": "none"}, "notes_on_the_results": {"notes": ["The conductivity would be 31% higher without four-phonon scattering, and 1% lower in the relaxation-time approximation.", "Our own correction for the longest sound waves, which phono3py's mesh samples poorly, gives 8% of the conductivity.", "The grains' walls are taken to scatter every phonon. The conductivity in grains includes 0.61 W/(m K) of tunnelling, which was calculated again with the walls' scattering added to the modes' widths. The values by axis within one grain include tunnelling.", "Tunnelling isn't calculated again for the mean values without four-phonon scattering and with one isotope of each element, but is held at 0.60 W/(m K).", "By the fitted force constants, the lowest optical mode at Γ is 46 cm⁻¹, moving the atoms mostly along b, with 57% of its kinetic energy on O (47% on O4), 24% on Se (16% on Se2) and 16% on Ga; and the lowest mode of the waves that double the cell, at q = (1/2, 0, 0), is 30 cm⁻¹, with 44% of its kinetic energy on Se (26% on Se2 and 18% on Se1), 27% on O (11% on O4) and 20% on Ga. Under 40 cm⁻¹ the fit can be off by tens of cm⁻¹, and can hide a weak instability. A mode can be low because its atoms are heavy, so these shares needn't show which atom is held most loosely.", "At 600 K its phonons are strongly damped. Heat then also shifts their frequencies, which is left out, and can change the value by a third or more.", "A separate calculation of its harmonic spectrum, by frozen waves, found no imaginary mode at its own wavevectors."]}, "run_times": {"this_property": ["Drawing of randomly displaced supercells: 3 s on 4 vCPUs (Intel Xeon).", "r²SCAN single point, 40 runs: from 7 s (120 atoms, 2 k-points) to 75 s (200 atoms, 4 k-points) on 16 vCPUs, summing to 19 min.", "r²SCAN DFPT permittivity and Born charges with their ground state (40 atoms, 24 k-points, further k-points of its own for the field's response): 29 s on 16 vCPUs (AMD EPYC).", "phono3py and FourPhonon, phonon Boltzmann transport with three-phonon scattering and randomly sampled four-phonon processes, after a fit of force constants to given forces (40 atoms, 105 three-phonon q-points): 6.9 min on 16 vCPUs (AMD EPYC).", "Together these used 7.0 vCPU-hours."]}}